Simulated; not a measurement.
{"material": "amorphous Lu₂Ti₂O₇ on GaN", "family": "amorphous insulators on GaN and silicon carbide", "design": {"channel": "GaN", "host": "Lu", "guest": "Ti", "share": 0.5, "nitrogen": 0}, "what": "one periodic stack of amorphous Lu₂Ti₂O₇ and GaN(0001), with two interfaces", "formula": "Ga120Lu20Ti20H18N120O79", "method": "Quenched from the melt with the learned potential PET-MAD, and partly relaxed in r²SCAN with the channel's inner planes held. The barriers use this stack's line-up, HSE06 edges for the channel, and dielectric-dependent PBE0 edges for the vibrating glass. The channel is two mirrored halves, whose backs are capped with hydrogen and face each other across a gap.", "check_against_measurements": {"summary": "Barriers for holes were compared with 18 photoemission values from three groups, mostly of simple oxides on GaN. A change of insulator within one group's values was 0.63 eV off, against 1.03 eV for predicting no change, but among the metal oxides alone it was hardly better than predicting no change. Barriers for electrons failed the same check (1.6 eV off, no better than no change), and oxynitrides, the interface's own dipole and the other properties are unchecked.", "properties": {"barrier for holes": {"bar": "missed, with an error in a change of 0.63 eV, where 0.5 was allowed and predicting no change gives 1.03", "least_change_taken_as_resolved": "0.65 eV"}}, "failed": {"barrier for electrons": "an error in a change of 1.63 eV, against a bar of 0.50 and 1.60 for predicting no change"}}, "known_limit": "Against 12 measured cases on GaN and SiC, ten of this method's conduction edges were within about 0.8 eV, as often high as low. MgO's was about 3 eV too low, and that of an oxide of Al and Ti 1.5 eV too high. So a change in the barrier for electrons between insulators was no better than predicting none.", "caveats": ["By our own rule, a cell is partly crystallised if its cations' strongest Bragg peak is over half a perfect crystal's. Glassy ones have 0.15 to 0.4 of it, and some lie between.", "The hybrid's gaps of these glasses can miss those of real films by about 2 eV either way. Silica's is 9.9 eV against a measured 8.9 (Afanas'ev and Stesmans, 2000), and MgO's barriers on GaN are 2.3 eV for holes and 0.1 for electrons, against a measured 1.2 and 2.8 (Supardan and colleagues, 2019)."], "against_photoemission": "This very pair wasn't compared. In the check's TiO₂ on GaN, the insulator's conduction edge over the channel's valence edge is 0.53 eV above one group's measured value, and the barrier for holes is 0.34 eV above one group's measured value. This design may miss by another amount.", "quench_ps": 13.8, "partly_crystallised": false, "strongest_bragg_peak_of_the_cations": 0.243, "barriers_ev": {"electrons": 0.81, "holes": 1.18}, "r2scan_gap_at_one_k_point_ev": 2.408, "largest_force_left_ev_angstrom": 0.284, "structure_from_learned_potential": {"lattice_angstrom": [[9.567, 5.524, 0.0], [-9.567, 5.524, 0.0], [0.0, 0.0, 45.95]], "sites_fractional": [["Ga", 0.0001, 0.4982, 0.6095], ["Ga", 0.1604, 0.8288, 0.6099], ["Ga", 0.9976, 0.9978, 0.6116], ["Ga", 0.1643, 0.326, 0.6116], ["Ga", 0.3271, 0.6652, 0.6128], ["Ga", 0.3287, 0.1623, 0.609], ["Ga", 0.4964, 0.4929, 0.6114], ["Ga", 0.6569, 0.8278, 0.6116], ["Ga", 0.4968, 0.9961, 0.6091], ["Ga", 0.6613, 0.3281, 0.6085], ["Ga", 0.8301, 0.667, 0.6095], ["Ga", 0.8297, 0.1642, 0.6096], ["N", 0.1641, 0.6642, 0.5959], ["N", 0.3292, 0.9956, 0.5967], ["N", 0.1626, 0.1621, 0.596], ["N", 0.33, 0.4977, 0.5989], ["N", 0.4926, 0.8278, 0.5963], ["N", 0.4956, 0.3289, 0.5955], ["N", 0.6605, 0.6624, 0.5968], ["N", 0.828, 0.9947, 0.5979], ["N", 0.6634, 0.1633, 0.5953], ["N", 0.8306, 0.4977, 0.5969], ["N", 0.9959, 0.8324, 0.596], ["N", 0.9996, 0.3301, 0.5966], ["Ga", 0.1671, 0.6666, 0.554], ["Ga", 0.3328, 0.9993, 0.554], ["Ga", 0.1658, 0.1661, 0.5539], ["Ga", 0.3329, 0.5001, 0.5552], ["Ga", 0.4989, 0.832, 0.5542], ["Ga", 0.4994, 0.3333, 0.5536], ["Ga", 0.6656, 0.6661, 0.5544], ["Ga", 0.8327, 0.9987, 0.5548], ["Ga", 0.6664, 0.1662, 0.5534], ["Ga", 0.8334, 0.5001, 0.5541], ["Ga", 0.9997, 0.8337, 0.5539], ["Ga", 0.0004, 0.333, 0.5542], ["N", 0.0, 0.5, 0.5402], ["N", 0.1667, 0.8333, 0.5402], ["N", 0.0, 0.0, 0.5402], ["N", 0.1667, 0.3333, 0.5402], ["N", 0.3333, 0.6667, 0.5402], ["N", 0.3333, 0.1667, 0.5402], ["N", 0.5, 0.5, 0.5402], ["N", 0.6667, 0.8333, 0.5402], ["N", 0.5, 0.0, 0.5402], ["N", 0.6667, 0.3333, 0.5402], ["N", 0.8333, 0.6667, 0.5402], ["N", 0.8333, 0.1667, 0.5402], ["Ga", 0.0, 0.5, 0.4976], ["Ga", 0.1667, 0.8333, 0.4976], ["Ga", 0.0, 0.0, 0.4976], ["Ga", 0.1667, 0.3333, 0.4976], ["Ga", 0.3333, 0.6667, 0.4976], ["Ga", 0.3333, 0.1667, 0.4976], ["Ga", 0.5, 0.5, 0.4976], ["Ga", 0.6667, 0.8333, 0.4976], ["Ga", 0.5, 0.0, 0.4976], ["Ga", 0.6667, 0.3333, 0.4976], ["Ga", 0.8333, 0.6667, 0.4976], ["Ga", 0.8333, 0.1667, 0.4976], ["N", 0.1667, 0.6667, 0.4836], ["N", 0.3333, 1.0, 0.4836], ["N", 0.1667, 0.1667, 0.4836], ["N", 0.3333, 0.5, 0.4836], ["N", 0.5, 0.8333, 0.4836], ["N", 0.5, 0.3333, 0.4836], ["N", 0.6667, 0.6667, 0.4836], ["N", 0.8333, 1.0, 0.4836], ["N", 0.6667, 0.1667, 0.4836], ["N", 0.8333, 0.5, 0.4836], ["N", 0.0, 0.8333, 0.4836], ["N", 1.0, 0.3333, 0.4836], ["Ga", 0.1667, 0.6667, 0.441], ["Ga", 0.3333, 1.0, 0.441], ["Ga", 0.1667, 0.1667, 0.441], ["Ga", 0.3333, 0.5, 0.441], ["Ga", 0.5, 0.8333, 0.441], ["Ga", 0.5, 0.3333, 0.441], ["Ga", 0.6667, 0.6667, 0.441], ["Ga", 0.8333, 1.0, 0.441], ["Ga", 0.6667, 0.1667, 0.441], ["Ga", 0.8333, 0.5, 0.441], ["Ga", 0.0, 0.8333, 0.441], ["Ga", 1.0, 0.3333, 0.441], ["N", 0.0, 0.5, 0.4271], ["N", 0.1667, 0.8333, 0.4271], ["N", 0.0, 0.0, 0.4271], ["N", 0.1667, 0.3333, 0.4271], ["N", 0.3333, 0.6667, 0.4271], ["N", 0.3333, 0.1667, 0.4271], ["N", 0.5, 0.5, 0.4271], ["N", 0.6667, 0.8333, 0.4271], ["N", 0.5, 0.0, 0.4271], ["N", 0.6667, 0.3333, 0.4271], ["N", 0.8333, 0.6667, 0.4271], ["N", 0.8333, 0.1667, 0.4271], ["Ga", 0.0, 0.5, 0.3845], ["Ga", 0.1667, 0.8333, 0.3845], ["Ga", 0.0, 0.0, 0.3845], ["Ga", 0.1667, 0.3333, 0.3845], ["Ga", 0.3333, 0.6667, 0.3845], ["Ga", 0.3333, 0.1667, 0.3845], ["Ga", 0.5, 0.5, 0.3845], ["Ga", 0.6667, 0.8333, 0.3845], ["Ga", 0.5, 0.0, 0.3845], ["Ga", 0.6667, 0.3333, 0.3845], ["Ga", 0.8333, 0.6667, 0.3845], ["Ga", 0.8333, 0.1667, 0.3845], ["N", 0.1667, 0.6667, 0.3706], ["N", 0.3333, 1.0, 0.3706], ["N", 0.1667, 0.1667, 0.3706], ["N", 0.3333, 0.5, 0.3706], ["N", 0.5, 0.8333, 0.3706], ["N", 0.5, 0.3333, 0.3706], ["N", 0.6667, 0.6667, 0.3706], ["N", 0.8333, 1.0, 0.3706], ["N", 0.6667, 0.1667, 0.3706], ["N", 0.8333, 0.5, 0.3706], ["N", 0.0, 0.8333, 0.3706], ["N", 1.0, 0.3333, 0.3706], ["H", 0.3333, 1.0, 0.3484], ["H", 0.1667, 0.1667, 0.3484], ["H", 0.3333, 0.5, 0.3484], ["H", 0.5, 0.8333, 0.3484], ["H", 0.6667, 0.6667, 0.3484], ["H", 0.6667, 0.1667, 0.3484], ["H", 0.8333, 0.5, 0.3484], ["H", 0.0, 0.8333, 0.3484], ["H", 1.0, 0.3333, 0.3484], ["Ga", 0.0029, 0.508, 0.9998], ["Ga", 0.1807, 0.8392, 0.9992], ["Ga", 0.0007, 0.0029, 0.9992], ["Ga", 0.1707, 0.3394, 0.0019], ["Ga", 0.3383, 0.6734, 0.0009], ["Ga", 0.3315, 0.1677, 0.0012], ["Ga", 0.5054, 0.505, 0.9987], ["Ga", 0.6721, 0.841, 0.9979], ["Ga", 0.5057, 0.0109, 0.9987], ["Ga", 0.6694, 0.3425, 0.0005], ["Ga", 0.835, 0.6688, 0.0004], ["Ga", 0.8361, 0.1723, 0.0029], ["N", 0.1721, 0.6709, 0.0142], ["N", 0.3386, 0.0051, 0.0147], ["N", 0.1643, 0.1692, 0.0142], ["N", 0.3402, 0.5065, 0.0137], ["N", 0.5055, 0.8416, 0.0127], ["N", 0.4996, 0.3382, 0.0136], ["N", 0.6679, 0.6722, 0.0129], ["N", 0.8369, 0.004, 0.0142], ["N", 0.6698, 0.1749, 0.0143], ["N", 0.8352, 0.5053, 0.0151], ["N", 0.0075, 0.8377, 0.0121], ["N", 0.0048, 0.3403, 0.0142], ["Ga", 0.1671, 0.6672, 0.0566], ["Ga", 0.3341, 0.0002, 0.0566], ["Ga", 0.1659, 0.1664, 0.0567], ["Ga", 0.335, 0.5012, 0.0566], ["Ga", 0.5015, 0.8351, 0.0558], ["Ga", 0.5001, 0.3343, 0.0564], ["Ga", 0.6666, 0.6675, 0.056], ["Ga", 0.8338, 0.9998, 0.0566], ["Ga", 0.6661, 0.1674, 0.0567], ["Ga", 0.8335, 0.5005, 0.0569], ["Ga", 0.0016, 0.8341, 0.0557], ["Ga", 0.0008, 0.3347, 0.0568], ["N", 0.0, 0.5, 0.0705], ["N", 0.1667, 0.8333, 0.0705], ["N", 0.0, 0.0, 0.0705], ["N", 0.1667, 0.3333, 0.0705], ["N", 0.3333, 0.6667, 0.0705], ["N", 0.3333, 0.1667, 0.0705], ["N", 0.5, 0.5, 0.0705], ["N", 0.6667, 0.8333, 0.0705], ["N", 0.5, 0.0, 0.0705], ["N", 0.6667, 0.3333, 0.0705], ["N", 0.8333, 0.6667, 0.0705], ["N", 0.8333, 0.1667, 0.0705], ["Ga", 0.0, 0.5, 0.113], ["Ga", 0.1667, 0.8333, 0.113], ["Ga", 0.0, 0.0, 0.113], ["Ga", 0.1667, 0.3333, 0.113], ["Ga", 0.3333, 0.6667, 0.113], ["Ga", 0.3333, 0.1667, 0.113], ["Ga", 0.5, 0.5, 0.113], ["Ga", 0.6667, 0.8333, 0.113], ["Ga", 0.5, 0.0, 0.113], ["Ga", 0.6667, 0.3333, 0.113], ["Ga", 0.8333, 0.6667, 0.113], ["Ga", 0.8333, 0.1667, 0.113], ["N", 0.1667, 0.6667, 0.127], ["N", 0.3333, 1.0, 0.127], ["N", 0.1667, 0.1667, 0.127], ["N", 0.3333, 0.5, 0.127], ["N", 0.5, 0.8333, 0.127], ["N", 0.5, 0.3333, 0.127], ["N", 0.6667, 0.6667, 0.127], ["N", 0.8333, 1.0, 0.127], ["N", 0.6667, 0.1667, 0.127], ["N", 0.8333, 0.5, 0.127], ["N", 0.0, 0.8333, 0.127], ["N", 1.0, 0.3333, 0.127], ["Ga", 0.1667, 0.6667, 0.1696], ["Ga", 0.3333, 1.0, 0.1696], ["Ga", 0.1667, 0.1667, 0.1696], ["Ga", 0.3333, 0.5, 0.1696], ["Ga", 0.5, 0.8333, 0.1696], ["Ga", 0.5, 0.3333, 0.1696], ["Ga", 0.6667, 0.6667, 0.1696], ["Ga", 0.8333, 1.0, 0.1696], ["Ga", 0.6667, 0.1667, 0.1696], ["Ga", 0.8333, 0.5, 0.1696], ["Ga", 0.0, 0.8333, 0.1696], ["Ga", 1.0, 0.3333, 0.1696], ["N", 0.0, 0.5, 0.1835], ["N", 0.1667, 0.8333, 0.1835], ["N", 0.0, 0.0, 0.1835], ["N", 0.1667, 0.3333, 0.1835], ["N", 0.3333, 0.6667, 0.1835], ["N", 0.3333, 0.1667, 0.1835], ["N", 0.5, 0.5, 0.1835], ["N", 0.6667, 0.8333, 0.1835], ["N", 0.5, 0.0, 0.1835], ["N", 0.6667, 0.3333, 0.1835], ["N", 0.8333, 0.6667, 0.1835], ["N", 0.8333, 0.1667, 0.1835], ["Ga", 0.0, 0.5, 0.2261], ["Ga", 0.1667, 0.8333, 0.2261], ["Ga", 0.0, 0.0, 0.2261], ["Ga", 0.1667, 0.3333, 0.2261], ["Ga", 0.3333, 0.6667, 0.2261], ["Ga", 0.3333, 0.1667, 0.2261], ["Ga", 0.5, 0.5, 0.2261], ["Ga", 0.6667, 0.8333, 0.2261], ["Ga", 0.5, 0.0, 0.2261], ["Ga", 0.6667, 0.3333, 0.2261], ["Ga", 0.8333, 0.6667, 0.2261], ["Ga", 0.8333, 0.1667, 0.2261], ["N", 0.1667, 0.6667, 0.24], ["N", 0.3333, 1.0, 0.24], ["N", 0.1667, 0.1667, 0.24], ["N", 0.3333, 0.5, 0.24], ["N", 0.5, 0.8333, 0.24], ["N", 0.5, 0.3333, 0.24], ["N", 0.6667, 0.6667, 0.24], ["N", 0.8333, 1.0, 0.24], ["N", 0.6667, 0.1667, 0.24], ["N", 0.8333, 0.5, 0.24], ["N", 0.0, 0.8333, 0.24], ["N", 1.0, 0.3333, 0.24], ["H", 0.3333, 1.0, 0.2622], ["H", 0.1667, 0.1667, 0.2622], ["H", 0.3333, 0.5, 0.2622], ["H", 0.5, 0.8333, 0.2622], ["H", 0.6667, 0.6667, 0.2622], ["H", 0.6667, 0.1667, 0.2622], ["H", 0.8333, 0.5, 0.2622], ["H", 0.0, 0.8333, 0.2622], ["H", 1.0, 0.3333, 0.2622], ["O", 0.9832, 0.1662, 0.9152], ["Ti", 0.1545, 0.154, 0.6788], ["Ti", 0.9868, 0.4642, 0.7382], ["Ti", 0.3107, 0.6039, 0.8806], ["Ti", 0.1594, 0.6934, 0.6754], ["O", 0.5216, 0.0028, 0.649], ["O", 0.2214, 0.7402, 0.8035], ["O", 0.8446, 0.2393, 0.854], ["O", 0.6727, 0.3294, 0.9069], ["O", 0.1253, 0.9869, 0.6975], ["O", 0.3365, 0.2563, 0.6999], ["Lu", 0.3167, 0.0268, 0.7179], ["O", 0.6999, 0.8787, 0.9585], ["O", 0.4697, 0.01, 0.7455], ["Ti", 0.4023, 0.3162, 0.7579], ["Lu", 0.702, 0.5444, 0.9279], ["Lu", 0.6709, 0.8531, 0.8789], ["O", 0.5057, 0.4651, 0.6513], ["O", 0.0902, 0.5106, 0.7043], ["Ti", 0.3548, 0.8557, 0.7682], ["O", 0.271, 0.1394, 0.7548], ["O", 0.5045, 0.5154, 0.9545], ["O", 0.3367, 0.2272, 0.9061], ["O", 0.0781, 0.9369, 0.8986], ["O", 0.6647, 0.2768, 0.8013], ["Lu", 0.0012, 0.3247, 0.6766], ["O", 0.6508, 0.0328, 0.6993], ["O", 0.5032, 0.0302, 0.9591], ["O", 0.4337, 0.031, 0.9012], ["O", 0.1196, 0.4886, 0.7625], ["O", 0.9865, 0.5121, 0.9612], ["Ti", 0.5146, 0.5841, 0.8206], ["O", 0.6541, 0.4804, 0.6983], ["Lu", 0.0708, 0.245, 0.7551], ["O", 0.2088, 0.8861, 0.7565], ["O", 0.0188, 0.0481, 0.775], ["O", 0.5981, 0.969, 0.8525], ["O", 0.8846, 0.9147, 0.8564], ["O", 0.6128, 0.7963, 0.6504], ["O", 0.6338, 0.7672, 0.8286], ["Lu", 0.8408, 0.3486, 0.9384], ["O", 0.3489, 0.6667, 0.9593], ["Ti", 0.4725, 0.2985, 0.6726], ["Lu", 0.6304, 0.1542, 0.8762], ["Lu", 0.0066, 0.0858, 0.8227], ["O", 0.0148, 0.9982, 0.6517], ["O", 0.7528, 0.7251, 0.8974], ["O", 0.833, 0.1761, 0.9621], ["O", 0.0052, 0.7105, 0.8542], ["Ti", 0.3438, 0.5158, 0.9431], ["O", 0.3103, 0.1573, 0.9621], ["O", 0.413, 0.5886, 0.7896], ["Ti", 0.8228, 0.037, 0.9388], ["Ti", 0.6315, 0.929, 0.8168], ["O", 0.5198, 0.1745, 0.6943], ["O", 0.171, 0.0208, 0.818], ["O", 0.5714, 0.5514, 0.7528], ["Lu", 0.8304, 0.4949, 0.6723], ["O", 0.3293, 0.1726, 0.6494], ["O", 0.6658, 0.3612, 0.9604], ["O", 0.808, 0.3169, 0.6977], ["O", 0.3809, 0.5597, 0.8471], ["Lu", 0.4813, 0.8305, 0.6817], ["Ti", 0.5516, 0.3201, 0.8196], ["Lu", 0.4789, 0.1901, 0.934], ["Ti", 0.1233, 0.9648, 0.7807], ["O", 0.7109, 0.0238, 0.9078], ["O", 0.1464, 0.2897, 0.6514], ["O", 0.0602, 0.202, 0.7052], ["O", 0.1312, 0.8063, 0.6491], ["O", 0.5699, 0.3146, 0.746], ["O", 0.8008, 0.0614, 0.8051], ["O", 0.2066, 0.361, 0.9608], ["Ti", 0.0428, 0.6, 0.8854], ["O", 0.4148, 0.3286, 0.797], ["O", 0.8219, 0.1834, 0.6494], ["O", 0.9836, 0.7807, 0.7909], ["O", 0.1389, 0.1976, 0.8586], ["O", 0.2612, 0.459, 0.9055], ["O", 0.8295, 0.6762, 0.9605], ["Lu", 0.1676, 0.1786, 0.9337], ["O", 0.4955, 0.9165, 0.7952], ["O", 0.3651, 0.7212, 0.7482], ["O", 0.8822, 0.2707, 0.7515], ["O", 0.9763, 0.5088, 0.8096], ["Lu", 0.0233, 0.8203, 0.9411], ["O", 0.4824, 0.2014, 0.8502], ["Ti", 0.4216, 0.5927, 0.7442], ["O", 0.4902, 0.6598, 0.7074], ["Lu", 0.3858, 0.8589, 0.9303], ["O", 0.9334, 0.6533, 0.9079], ["O", 0.204, 0.8389, 0.9586], ["O", 0.4665, 0.7362, 0.8994], ["Lu", 0.8586, 0.2837, 0.8086], ["O", 0.8618, 0.5267, 0.7461], ["Lu", 0.6418, 0.6577, 0.6767], ["Ti", 0.9267, 0.8031, 0.8775], ["O", 0.6224, 0.5044, 0.8303], ["O", 0.8303, 0.8006, 0.6983], ["O", 0.9936, 0.9985, 0.9574], ["Lu", 0.1978, 0.5257, 0.808], ["O", 0.2181, 0.704, 0.8991], ["O", 0.0693, 0.2967, 0.8037], ["O", 0.6497, 0.3147, 0.6492], ["O", 0.8237, 0.6714, 0.6497], ["Lu", 0.2674, 0.108, 0.8685], ["Ti", 0.6895, 0.4978, 0.7373], ["Lu", 0.666, 0.1794, 0.7338], ["O", 0.3035, 0.6811, 0.6527], ["Lu", 0.0309, 0.296, 0.8776], ["O", 0.1388, 0.5288, 0.8571], ["Ti", 0.6584, 0.1489, 0.6703], ["Ti", 0.9759, 0.833, 0.6779], ["O", 0.0056, 0.4998, 0.6498], ["Ti", 0.0431, 0.6915, 0.814], ["O", 0.9696, 0.4295, 0.9009], ["O", 0.2947, 0.8331, 0.6968], ["O", 0.994, 0.681, 0.693], ["O", 0.2961, 0.3996, 0.7455]]}, "structure_after_r2scan": {"lattice_angstrom": [[9.567, 5.524, 0.0], [-9.567, 5.524, 0.0], [0.0, 0.0, 45.95]], "sites_fractional": [["Ga", 0.9985, 0.4983, 0.6096], ["Ga", 0.1597, 0.8284, 0.6103], ["Ga", 0.9974, 0.9977, 0.6116], ["Ga", 0.1638, 0.3259, 0.6114], ["Ga", 0.326, 0.6651, 0.6128], ["Ga", 0.3281, 0.1623, 0.6092], ["Ga", 0.4961, 0.4932, 0.6117], ["Ga", 0.6561, 0.8272, 0.6119], ["Ga", 0.4964, 0.9961, 0.6094], ["Ga", 0.6607, 0.3283, 0.6094], ["Ga", 0.8291, 0.6665, 0.6099], ["Ga", 0.8283, 0.1639, 0.6101], ["N", 0.1631, 0.6641, 0.596], ["N", 0.3287, 0.9955, 0.597], ["N", 0.1624, 0.162, 0.596], ["N", 0.3298, 0.4979, 0.5989], ["N", 0.4923, 0.8281, 0.5965], ["N", 0.4954, 0.329, 0.5959], ["N", 0.66, 0.6624, 0.597], ["N", 0.8273, 0.9949, 0.5982], ["N", 0.6627, 0.1637, 0.5957], ["N", 0.8291, 0.4974, 0.597], ["N", 0.9953, 0.8319, 0.5962], ["N", 0.9984, 0.3299, 0.5969], ["Ga", 0.167, 0.6667, 0.5541], ["Ga", 0.3327, 0.9993, 0.5542], ["Ga", 0.1658, 0.1661, 0.554], ["Ga", 0.333, 0.5002, 0.5553], ["Ga", 0.4988, 0.8321, 0.5544], ["Ga", 0.4996, 0.3333, 0.5538], ["Ga", 0.6656, 0.6662, 0.5546], ["Ga", 0.8325, 0.9988, 0.5549], ["Ga", 0.6663, 0.1664, 0.5537], ["Ga", 0.833, 0.5, 0.5542], ["Ga", 0.9995, 0.8335, 0.5541], ["Ga", 0.0002, 0.3329, 0.5543], ["N", 0.0, 0.5, 0.5402], ["N", 0.1667, 0.8333, 0.5402], ["N", 0.0, 0.0, 0.5402], ["N", 0.1667, 0.3333, 0.5402], ["N", 0.3333, 0.6667, 0.5402], ["N", 0.3333, 0.1667, 0.5402], ["N", 0.5, 0.5, 0.5402], ["N", 0.6667, 0.8333, 0.5402], ["N", 0.5, 0.0, 0.5402], ["N", 0.6667, 0.3333, 0.5402], ["N", 0.8333, 0.6667, 0.5402], ["N", 0.8333, 0.1667, 0.5402], ["Ga", 0.0, 0.5, 0.4976], ["Ga", 0.1667, 0.8333, 0.4976], ["Ga", 0.0, 0.0, 0.4976], ["Ga", 0.1667, 0.3333, 0.4976], ["Ga", 0.3333, 0.6667, 0.4976], ["Ga", 0.3333, 0.1667, 0.4976], ["Ga", 0.5, 0.5, 0.4976], ["Ga", 0.6667, 0.8333, 0.4976], ["Ga", 0.5, 0.0, 0.4976], ["Ga", 0.6667, 0.3333, 0.4976], ["Ga", 0.8333, 0.6667, 0.4976], ["Ga", 0.8333, 0.1667, 0.4976], ["N", 0.1667, 0.6667, 0.4836], ["N", 0.3333, 1.0, 0.4836], ["N", 0.1667, 0.1667, 0.4836], ["N", 0.3333, 0.5, 0.4836], ["N", 0.5, 0.8333, 0.4836], ["N", 0.5, 0.3333, 0.4836], ["N", 0.6667, 0.6667, 0.4836], ["N", 0.8333, 1.0, 0.4836], ["N", 0.6667, 0.1667, 0.4836], ["N", 0.8333, 0.5, 0.4836], ["N", 0.0, 0.8333, 0.4836], ["N", 1.0, 0.3333, 0.4836], ["Ga", 0.1667, 0.6667, 0.441], ["Ga", 0.3333, 1.0, 0.441], ["Ga", 0.1667, 0.1667, 0.441], ["Ga", 0.3333, 0.5, 0.441], ["Ga", 0.5, 0.8333, 0.441], ["Ga", 0.5, 0.3333, 0.441], ["Ga", 0.6667, 0.6667, 0.441], ["Ga", 0.8333, 1.0, 0.441], ["Ga", 0.6667, 0.1667, 0.441], ["Ga", 0.8333, 0.5, 0.441], ["Ga", 0.0, 0.8333, 0.441], ["Ga", 1.0, 0.3333, 0.441], ["N", 0.0, 0.5, 0.4271], ["N", 0.1667, 0.8333, 0.4271], ["N", 0.0, 0.0, 0.4271], ["N", 0.1667, 0.3333, 0.4271], ["N", 0.3333, 0.6667, 0.4271], ["N", 0.3333, 0.1667, 0.4271], ["N", 0.5, 0.5, 0.4271], ["N", 0.6667, 0.8333, 0.4271], ["N", 0.5, 0.0, 0.4271], ["N", 0.6667, 0.3333, 0.4271], ["N", 0.8333, 0.6667, 0.4271], ["N", 0.8333, 0.1667, 0.4271], ["Ga", 0.0, 0.5, 0.3845], ["Ga", 0.1667, 0.8333, 0.3845], ["Ga", 0.0, 0.0, 0.3845], ["Ga", 0.1667, 0.3333, 0.3845], ["Ga", 0.3333, 0.6667, 0.3845], ["Ga", 0.3333, 0.1667, 0.3845], ["Ga", 0.5, 0.5, 0.3845], ["Ga", 0.6667, 0.8333, 0.3845], ["Ga", 0.5, 0.0, 0.3845], ["Ga", 0.6667, 0.3333, 0.3845], ["Ga", 0.8333, 0.6667, 0.3845], ["Ga", 0.8333, 0.1667, 0.3845], ["N", 0.1667, 0.6667, 0.3706], ["N", 0.3333, 1.0, 0.3706], ["N", 0.1667, 0.1667, 0.3706], ["N", 0.3333, 0.5, 0.3706], ["N", 0.5, 0.8333, 0.3706], ["N", 0.5, 0.3333, 0.3706], ["N", 0.6667, 0.6667, 0.3706], ["N", 0.8333, 1.0, 0.3706], ["N", 0.6667, 0.1667, 0.3706], ["N", 0.8333, 0.5, 0.3706], ["N", 0.0, 0.8333, 0.3706], ["N", 1.0, 0.3333, 0.3706], ["H", 0.3333, 1.0, 0.3484], ["H", 0.1667, 0.1667, 0.3484], ["H", 0.3333, 0.5, 0.3484], ["H", 0.5, 0.8333, 0.3484], ["H", 0.6667, 0.6667, 0.3484], ["H", 0.6667, 0.1667, 0.3484], ["H", 0.8333, 0.5, 0.3484], ["H", 0.0, 0.8333, 0.3484], ["H", 1.0, 0.3333, 0.3484], ["Ga", 0.0003, 0.5024, 0.9989], ["Ga", 0.1779, 0.8364, 0.9988], ["Ga", 0.0015, 0.0032, 0.9987], ["Ga", 0.1739, 0.3418, 0.0009], ["Ga", 0.3377, 0.6706, 0.0023], ["Ga", 0.3315, 0.1672, 0.0004], ["Ga", 0.5051, 0.5034, 0.9988], ["Ga", 0.6718, 0.8377, 0.9992], ["Ga", 0.5041, 0.0071, 0.9987], ["Ga", 0.6695, 0.3396, 0.9998], ["Ga", 0.8357, 0.6683, 0.0005], ["Ga", 0.8348, 0.1685, 0.0026], ["N", 0.1691, 0.6677, 0.0138], ["N", 0.3367, 0.0031, 0.0143], ["N", 0.165, 0.1697, 0.0138], ["N", 0.3418, 0.5057, 0.0146], ["N", 0.5056, 0.84, 0.0134], ["N", 0.5004, 0.3366, 0.0134], ["N", 0.6685, 0.6693, 0.0134], ["N", 0.8377, 0.0022, 0.0145], ["N", 0.6688, 0.1723, 0.0141], ["N", 0.835, 0.5034, 0.0147], ["N", 0.0072, 0.8378, 0.0121], ["N", 0.0046, 0.3368, 0.0139], ["Ga", 0.1662, 0.6667, 0.0563], ["Ga", 0.3338, 0.0, 0.0563], ["Ga", 0.1658, 0.1667, 0.0563], ["Ga", 0.335, 0.5006, 0.0568], ["Ga", 0.5015, 0.8352, 0.0561], ["Ga", 0.5002, 0.3341, 0.0561], ["Ga", 0.6665, 0.6668, 0.0561], ["Ga", 0.8342, 0.9999, 0.0566], ["Ga", 0.666, 0.1673, 0.0564], ["Ga", 0.8334, 0.5001, 0.0565], ["Ga", 0.0016, 0.8343, 0.0556], ["Ga", 0.001, 0.3343, 0.0564], ["N", 0.0, 0.5, 0.0705], ["N", 0.1667, 0.8333, 0.0705], ["N", 0.0, 0.0, 0.0705], ["N", 0.1667, 0.3333, 0.0705], ["N", 0.3333, 0.6667, 0.0705], ["N", 0.3333, 0.1667, 0.0705], ["N", 0.5, 0.5, 0.0705], ["N", 0.6667, 0.8333, 0.0705], ["N", 0.5, 0.0, 0.0705], ["N", 0.6667, 0.3333, 0.0705], ["N", 0.8333, 0.6667, 0.0705], ["N", 0.8333, 0.1667, 0.0705], ["Ga", 0.0, 0.5, 0.113], ["Ga", 0.1667, 0.8333, 0.113], ["Ga", 0.0, 0.0, 0.113], ["Ga", 0.1667, 0.3333, 0.113], ["Ga", 0.3333, 0.6667, 0.113], ["Ga", 0.3333, 0.1667, 0.113], ["Ga", 0.5, 0.5, 0.113], ["Ga", 0.6667, 0.8333, 0.113], ["Ga", 0.5, 0.0, 0.113], ["Ga", 0.6667, 0.3333, 0.113], ["Ga", 0.8333, 0.6667, 0.113], ["Ga", 0.8333, 0.1667, 0.113], ["N", 0.1667, 0.6667, 0.127], ["N", 0.3333, 1.0, 0.127], ["N", 0.1667, 0.1667, 0.127], ["N", 0.3333, 0.5, 0.127], ["N", 0.5, 0.8333, 0.127], ["N", 0.5, 0.3333, 0.127], ["N", 0.6667, 0.6667, 0.127], ["N", 0.8333, 1.0, 0.127], ["N", 0.6667, 0.1667, 0.127], ["N", 0.8333, 0.5, 0.127], ["N", 0.0, 0.8333, 0.127], ["N", 1.0, 0.3333, 0.127], ["Ga", 0.1667, 0.6667, 0.1696], ["Ga", 0.3333, 1.0, 0.1696], ["Ga", 0.1667, 0.1667, 0.1696], ["Ga", 0.3333, 0.5, 0.1696], ["Ga", 0.5, 0.8333, 0.1696], ["Ga", 0.5, 0.3333, 0.1696], ["Ga", 0.6667, 0.6667, 0.1696], ["Ga", 0.8333, 1.0, 0.1696], ["Ga", 0.6667, 0.1667, 0.1696], ["Ga", 0.8333, 0.5, 0.1696], ["Ga", 0.0, 0.8333, 0.1696], ["Ga", 1.0, 0.3333, 0.1696], ["N", 0.0, 0.5, 0.1835], ["N", 0.1667, 0.8333, 0.1835], ["N", 0.0, 0.0, 0.1835], ["N", 0.1667, 0.3333, 0.1835], ["N", 0.3333, 0.6667, 0.1835], ["N", 0.3333, 0.1667, 0.1835], ["N", 0.5, 0.5, 0.1835], ["N", 0.6667, 0.8333, 0.1835], ["N", 0.5, 0.0, 0.1835], ["N", 0.6667, 0.3333, 0.1835], ["N", 0.8333, 0.6667, 0.1835], ["N", 0.8333, 0.1667, 0.1835], ["Ga", 0.0, 0.5, 0.2261], ["Ga", 0.1667, 0.8333, 0.2261], ["Ga", 0.0, 0.0, 0.2261], ["Ga", 0.1667, 0.3333, 0.2261], ["Ga", 0.3333, 0.6667, 0.2261], ["Ga", 0.3333, 0.1667, 0.2261], ["Ga", 0.5, 0.5, 0.2261], ["Ga", 0.6667, 0.8333, 0.2261], ["Ga", 0.5, 0.0, 0.2261], ["Ga", 0.6667, 0.3333, 0.2261], ["Ga", 0.8333, 0.6667, 0.2261], ["Ga", 0.8333, 0.1667, 0.2261], ["N", 0.1667, 0.6667, 0.24], ["N", 0.3333, 1.0, 0.24], ["N", 0.1667, 0.1667, 0.24], ["N", 0.3333, 0.5, 0.24], ["N", 0.5, 0.8333, 0.24], ["N", 0.5, 0.3333, 0.24], ["N", 0.6667, 0.6667, 0.24], ["N", 0.8333, 1.0, 0.24], ["N", 0.6667, 0.1667, 0.24], ["N", 0.8333, 0.5, 0.24], ["N", 0.0, 0.8333, 0.24], ["N", 1.0, 0.3333, 0.24], ["H", 0.3333, 1.0, 0.2622], ["H", 0.1667, 0.1667, 0.2622], ["H", 0.3333, 0.5, 0.2622], ["H", 0.5, 0.8333, 0.2622], ["H", 0.6667, 0.6667, 0.2622], ["H", 0.6667, 0.1667, 0.2622], ["H", 0.8333, 0.5, 0.2622], ["H", 0.0, 0.8333, 0.2622], ["H", 1.0, 0.3333, 0.2622], ["O", 0.9738, 0.1712, 0.9165], ["Ti", 0.155, 0.155, 0.6788], ["Ti", 0.9696, 0.4448, 0.7363], ["Ti", 0.2975, 0.5684, 0.8813], ["Ti", 0.1557, 0.6899, 0.6757], ["O", 0.5187, 0.0025, 0.6495], ["O", 0.1956, 0.7164, 0.8025], ["O", 0.8214, 0.2162, 0.8527], ["O", 0.6633, 0.298, 0.9062], ["O", 0.1257, 0.988, 0.6973], ["O", 0.3335, 0.258, 0.6999], ["Lu", 0.3107, 0.016, 0.7183], ["O", 0.7038, 0.8631, 0.9601], ["O", 0.4624, 0.0051, 0.7477], ["Ti", 0.3842, 0.2992, 0.7577], ["Lu", 0.7069, 0.5303, 0.9297], ["Lu", 0.6416, 0.8065, 0.8798], ["O", 0.5056, 0.4656, 0.6517], ["O", 0.0833, 0.509, 0.7034], ["Ti", 0.3459, 0.85, 0.7702], ["O", 0.2506, 0.1256, 0.7541], ["O", 0.5124, 0.5182, 0.9552], ["O", 0.3229, 0.2032, 0.9045], ["O", 0.0653, 0.916, 0.8947], ["O", 0.6458, 0.2512, 0.7972], ["Lu", 0.0001, 0.3235, 0.6757], ["O", 0.6415, 0.0297, 0.7006], ["O", 0.492, 0.0143, 0.9592], ["O", 0.4254, 0.0074, 0.9014], ["O", 0.1048, 0.4699, 0.7603], ["O", 0.9761, 0.4848, 0.9605], ["Ti", 0.5054, 0.56, 0.8205], ["O", 0.6526, 0.4833, 0.7], ["Lu", 0.0584, 0.2283, 0.7542], ["O", 0.1987, 0.8742, 0.7562], ["O", 0.9965, 0.0267, 0.7737], ["O", 0.5779, 0.9297, 0.8545], ["O", 0.8588, 0.8842, 0.8554], ["O", 0.6108, 0.7945, 0.6508], ["O", 0.6234, 0.7455, 0.8231], ["Lu", 0.8373, 0.3229, 0.9363], ["O", 0.3502, 0.6662, 0.9616], ["Ti", 0.4701, 0.2983, 0.6728], ["Lu", 0.6093, 0.1283, 0.8741], ["Lu", 0.9799, 0.0576, 0.8213], ["O", 0.0146, 0.9979, 0.6516], ["O", 0.7427, 0.6971, 0.8974], ["O", 0.8159, 0.1519, 0.9623], ["O", 0.9893, 0.6849, 0.853], ["Ti", 0.3645, 0.5347, 0.941], ["O", 0.3105, 0.163, 0.9614], ["O", 0.3831, 0.5555, 0.7935], ["Ti", 0.8197, 0.0173, 0.939], ["Ti", 0.6057, 0.9025, 0.8172], ["O", 0.5168, 0.1747, 0.6954], ["O", 0.1454, 0.9936, 0.8168], ["O", 0.5754, 0.5649, 0.7555], ["Lu", 0.8291, 0.4954, 0.6742], ["O", 0.3287, 0.1723, 0.6496], ["O", 0.6639, 0.3489, 0.9595], ["O", 0.81, 0.3158, 0.6995], ["O", 0.4148, 0.5558, 0.8544], ["Lu", 0.4782, 0.828, 0.6817], ["Ti", 0.5389, 0.2973, 0.8179], ["Lu", 0.4697, 0.1719, 0.9327], ["Ti", 0.0993, 0.9407, 0.7793], ["O", 0.7053, 0.9808, 0.9076], ["O", 0.1466, 0.2902, 0.6511], ["O", 0.0569, 0.202, 0.7048], ["O", 0.1294, 0.8054, 0.6495], ["O", 0.558, 0.3142, 0.7463], ["O", 0.7743, 0.0346, 0.8053], ["O", 0.2221, 0.3761, 0.9611], ["Ti", 0.0372, 0.5889, 0.8846], ["O", 0.4017, 0.3113, 0.7971], ["O", 0.8175, 0.1821, 0.6499], ["O", 0.9595, 0.7563, 0.7885], ["O", 0.1138, 0.1709, 0.8572], ["O", 0.2471, 0.4271, 0.9065], ["O", 0.8362, 0.673, 0.9605], ["Lu", 0.1725, 0.1994, 0.9331], ["O", 0.4658, 0.9151, 0.8008], ["O", 0.3748, 0.7195, 0.753], ["O", 0.8678, 0.2518, 0.7523], ["O", 0.9532, 0.4828, 0.809], ["Lu", 0.021, 0.8225, 0.9389], ["O", 0.4679, 0.1781, 0.8488], ["Ti", 0.4207, 0.5874, 0.7449], ["O", 0.4842, 0.6559, 0.7079], ["Lu", 0.371, 0.8385, 0.931], ["O", 0.9337, 0.6407, 0.9082], ["O", 0.1936, 0.8304, 0.958], ["O", 0.4488, 0.6863, 0.9084], ["Lu", 0.8369, 0.2576, 0.8067], ["O", 0.8508, 0.5126, 0.746], ["Lu", 0.6412, 0.6577, 0.6775], ["Ti", 0.9106, 0.779, 0.8755], ["O", 0.6186, 0.481, 0.8285], ["O", 0.8304, 0.8048, 0.6982], ["O", 0.9971, 0.0021, 0.9564], ["Lu", 0.1724, 0.5026, 0.8055], ["O", 0.2164, 0.6844, 0.8974], ["O", 0.047, 0.2723, 0.8026], ["O", 0.6495, 0.3159, 0.6503], ["O", 0.8209, 0.6687, 0.6503], ["Lu", 0.2466, 0.0881, 0.8668], ["Ti", 0.6819, 0.4975, 0.7391], ["Lu", 0.655, 0.1772, 0.7355], ["O", 0.3007, 0.6804, 0.6526], ["Lu", 0.0099, 0.2744, 0.8754], ["O", 0.1417, 0.5011, 0.8558], ["Ti", 0.6539, 0.1463, 0.6714], ["Ti", 0.9748, 0.8346, 0.6776], ["O", 0.0003, 0.4988, 0.6499], ["Ti", 0.018, 0.6664, 0.8121], ["O", 0.9605, 0.417, 0.8983], ["O", 0.2927, 0.827, 0.6978], ["O", 0.9935, 0.6837, 0.6935], ["O", 0.2913, 0.3929, 0.746]]}, "definitions": "The barrier for holes is the channel's valence edge less the insulator's, and that for electrons is the insulator's conduction edge less the channel's. By our own rule, the glass's valence edge passes over one filled level for every 20 anions, which in oxides usually puts it 0.2 to 0.7 eV under the highest, and with nitrogen can put it further. Its conduction edge passes over up to as many empty levels that are spread over fewer than ten atoms.", "run_times": ["r²SCAN and HSE06 on the channel's crystal (4 atoms): 11 s on 16 vCPUs (Intel Xeon).", "melt, quench and vibrations of the glass with PET-MAD, 6 runs (99 atoms): 844 to 4,492 s each on 4 vCPUs (AMD EPYC, Intel Xeon).", "r²SCAN relaxation of the glass in the DFT code, 6 runs (99 atoms): 146 to 550 s each on 16 vCPUs (AMD EPYC, Intel Xeon).", "levels of the glass in the DFT code, once with HSE06 and twice with dielectric-dependent PBE0, 6 runs (99 atoms): 419 to 1,345 s each on 16 vCPUs (AMD EPYC, Intel Xeon).", "melt and quench of the insulator on the channel with PET-MAD, 10 runs (287 atoms): 708 to 1,619 s each on 16 vCPUs (AMD EPYC, Intel Xeon).", "r²SCAN relaxation of the stack in the DFT code, 10 runs (377 atoms): 442 to 750 s each on 16 vCPUs (AMD EPYC, Intel Xeon)."]}